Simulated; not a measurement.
{"formula": "Mg2In3Ga4", "space_group": "P-1", "property": "orbital make-up of the electronic states", "method": {"name": "r²SCAN, with Löwdin's projections of the states", "program": "our DFT code", "known_error": "In our tests on 61 crystals, our DFT code and VASP agreed within 0.05 eV on a centre and 1 point on a share nine times in ten, but another choice of orbitals often changes a share by 10 to 60% of itself, and typically moves a centre by 0.1 eV, or by 0.3 for an early metal's d and 0.7 for a metal's p."}, "notes": ["Our DFT code projects the states on free atoms' orbitals, made orthogonal by Löwdin's method, and our own script averages over energy, so counts and shares are approximate.", "A shell's centre is the mean energy of the middle 80% of its filled states, over all its element's atoms, and its marks are the means around their 10% and 90% points. Its count includes its share of the bonds, so a formally empty shell has one too.", "Energies are from the Fermi level, and states are counted down to −17 eV. A shell may have gaps between its marks, so its centre is a mean and needn't be a level. Weight in a distant band can pull a mark far out, and the centre too.", "Densities of states are of both spins, and are converged to about 5%, except beside narrow peaks and in dips. Those at the Fermi level are averaged over about 0.1 eV, so beside a steep edge they take in its tail.", "The rest of the states lies in shells that aren't named, such as most elements' outer s, or in no orbital, as between the atoms. Most metals' empty p shells aren't projected on, so their neighbours' counts and shares take in part of that weight.", "These states are calculated without spin–orbit coupling, which would split In 5p."], "caution": "The crystal's structure or ground state is in some doubt; see the notes after the results.", "values": {"filled_shells": {"In 5s": {"electrons_per_atom": 1.2, "centre_eV": -4.96, "lower_mark_eV": -8.9, "upper_mark_eV": -1.2}, "In 5p": {"electrons_per_atom": 1.9, "centre_eV": -3.6, "lower_mark_eV": -8.4, "upper_mark_eV": -0.6}, "Ga 4s": {"electrons_per_atom": 1.2, "centre_eV": -6.18, "lower_mark_eV": -9.6, "upper_mark_eV": -1.6}, "Ga 4p": {"electrons_per_atom": 2.4, "centre_eV": -3.52, "lower_mark_eV": -7.8, "upper_mark_eV": -0.7}}, "states_at_the_fermi_level_per_eV_per_atom": 0.36, "mean_states_per_eV_per_atom_in_ranges_from_the_fermi_level": {"−1.5 to 0 eV": 0.36, "−0.3 to 0 eV": 0.37, "0 to 0.3 eV": 0.36, "0 to 1.5 eV": 0.4}, "shares_at_the_fermi_level_percent": {"Ga 4p": 38, "In 5p": 29, "Ga 4s": 12, "In 5s": 11, "the rest": 11}, "states_at_the_fermi_level_per_eV_per_atom_of_its_element": {"In 5s": 0.12, "In 5p": 0.31, "Ga 4s": 0.096, "Ga 4p": 0.31}}, "structure": {"cell": {"a": 4.63, "b": 6.078, "c": 7.55, "alpha": 96.09, "beta": 101.33, "gamma": 108.64}, "sites": [["Mg", "2i", 0.0966, 0.4118, 0.687], ["In", "1a", 0, 0, 0], ["In", "2i", 0.3724, 1.0005, 0.6806], ["Ga", "2i", 0.2969, 0.54, 0.0857], ["Ga", "2i", 0.2906, 0.2988, 0.3716]], "relaxed_in": "r²SCAN", "starting_structure": "a calculated one from the Alexandria database"}, "ground_state": {"method": "r²SCAN", "program": "our DFT code", "energy_above_hull_meV_per_atom": 85, "magnetic_order": "none"}, "notes_on_the_results": {"notes": ["Within 1.5 eV of the Fermi level the density of states, per eV and atom and averaged over about 0.1 eV, is highest (0.46) at the upper end of that range. Within 1.5 eV of the Fermi level it is lowest (0.34) at −1.25 eV.", "The remaining notes are on the crystal's structure and ground state.", "The crystal's relaxation moved far from the starting structure.", "Started from a learned potential's guess instead, DFT relaxes the crystal into another form, with space group C2/m and 21.72 Å³ per atom, which is 49 meV per atom lower, and which the energy above the hull doesn't count."]}, "run_times": {"this_property": ["Our DFT code, r²SCAN single point with density of states (9 atoms, 280 k-points, 1,728-point k-mesh for the density of states): 92 s on 16 vCPUs (Intel Xeon)."]}}